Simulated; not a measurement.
{"formula": "C7H5N3S2", "space_group": "P2_1/c", "property": "relaxed structure and formation energy", "method": {"name": "r²SCAN+rVV10", "program": "dft", "known_error": "On molecular and organic crystals with hydrogen in our tests, none with a Hubbard U, it put 14 formation energies 0.1 eV per atom below their measured enthalpies, and made volumes 5% too small, on average. Its competing phases and elements may have used any of our builds. Put on one zero, their energies agreed within 0.13 meV per atom in nine of ten, but about one magnetic run in fifty ended in another state."}, "notes": ["The hull is built from a list of measured and predicted phases of these elements, in the same method. Most of those were relaxed by a learned potential and then loosely by DFT, which in a few left the potential's cell as it was.", "The formation energy leaves out zero-point energy, which matters with so much hydrogen, and in our tests those of compounds rich in N–H bonds lay 0.06 to 0.19 eV per atom below their measured enthalpies.", "The cohesive energy is relative to free atoms, and not to free molecules.", "An organic compound can lie far above the hull and still keep, since its bonds change only over high barriers.", "The groups are judged by their atoms' distances, and leave out bonds to metals.", "A label such as C1 counts that element's sites, in the structure's order.", "The formation energy is relative to graphite, H₂ molecules, N₂ molecules and orthorhombic S₈.", "Our list of phases has no other structure of this formula, so none was compared.", "In a crystal of molecules, the gap in r²SCAN+rVV10 was typically 35 to 45% narrower than by G₀W₀ in our tests."], "structure": {"cell": {"a": 7.758, "b": 15.943, "c": 6.576, "beta": 103.95}, "sites": [["C", "4e", 0.0189, 0.2384, 0.1307], ["C", "4e", 0.0727, 0.0931, 0.2099], ["C", "4e", 0.1016, 0.5874, 0.2666], ["C", "4e", 0.1334, 0.1706, 0.1574], ["C", "4e", 0.1874, 0.0198, 0.238], ["C", "4e", 0.2058, 0.6589, 0.2972], ["C", "4e", 0.4238, 0.5857, 0.763], ["H", "4e", 0.062, 0.2001, 0.5919], ["H", "4e", 0.1532, 0.5283, 0.2255], ["H", "4e", 0.2379, 0.6743, 0.8303], ["H", "4e", 0.2669, 0.179, 0.137], ["H", "4e", 0.3415, 0.6579, 0.2802], ["N", "4e", 0.1377, 0.5539, 0.7869], ["N", "4e", 0.1476, 0.7332, 0.3482], ["N", "4e", 0.2677, 0.6104, 0.8012], ["S", "4e", 0.401, 0.1456, 0.7325], ["S", "4e", 0.4037, 0.0213, 0.2036]], "relaxed_in": "r²SCAN+rVV10", "before_relaxation": {"source": "a measured one from the Crystallography Open Database", "space_group": "P2_1/c", "cell": {"a": 7.837, "b": 15.971, "c": 6.694, "beta": 103.68}, "sites": [["C", "4e", 0.0202, 0.238, 0.1349], ["C", "4e", 0.0748, 0.0931, 0.2109], ["C", "4e", 0.098, 0.5867, 0.268], ["C", "4e", 0.1348, 0.1706, 0.1615], ["C", "4e", 0.1902, 0.0195, 0.2396], ["C", "4e", 0.2025, 0.6576, 0.2988], ["C", "4e", 0.4254, 0.5849, 0.7646], ["H", "4e", 0.0617, 0.2091, 0.6018], ["H", "4e", 0.1426, 0.5348, 0.2333], ["H", "4e", 0.244, 0.6638, 0.825], ["H", "4e", 0.2515, 0.1772, 0.1463], ["H", "4e", 0.3202, 0.6529, 0.2855], ["N", "4e", 0.1395, 0.5536, 0.7875], ["N", "4e", 0.1457, 0.7325, 0.3465], ["N", "4e", 0.2718, 0.6103, 0.8018], ["S", "4e", 0.3986, 0.1429, 0.7309], ["S", "4e", 0.4045, 0.0217, 0.207]]}}, "values": {"formation_energy_eV_per_atom": 0.081, "energy_above_hull_meV_per_atom": 249, "cohesive_energy_eV_per_atom": 4.99, "band_gap_eV": 2.13, "gap_is_direct": false, "least_direct_gap_eV": 2.18, "density_g_per_cm3": 1.64, "volume_Å3_per_atom": 11.61, "magnetic_order": "none", "covalent_groups_of_non_metals_per_formula_unit": {"C7H5N3S2": 1}, "dimensions_of_bonding": 0, "is_polar": false, "nearest_neighbours_Å": {"H–N": 1.07, "C–H": 1.08, "C–N": 1.3, "C–C": 1.38, "C–S": 1.66}, "neighbours": {"C1 and C6": "1 H at 1.08 to 1.09 Å, 1 N at 1.33 to 1.34 Å and 1 C at 1.38 Å (N–C–C 123°)", "C2": "3 C (2 at 1.40 and 1 at 1.45 Å)", "C3 and C4": "1 H at 1.08 Å and 2 C at 1.38 to 1.40 Å (C–C–C 118 to 119°)", "C5": "1 N at 1.30 Å, 1 C at 1.45 Å (N–C–C 123°) and 1 S at 1.75 Å", "C7": "1 N at 1.35 Å and 2 S at 1.66 and 1.75 Å", "H1, H2, H4 and H5": "1 C at 1.08 to 1.09 Å", "H3": "1 N at 1.07 Å, facing 1 N at 1.65 Å (N–H···N 167°)", "N1": "1 C at 1.30 Å and 1 N at 1.34 Å (C–N–N 111°)", "N2": "2 C at 1.33 and 1.34 Å (118° apart)", "N3": "1 H at 1.07 Å, 1 N at 1.34 Å and 1 C at 1.35 Å (N–N–C 119°)", "S1": "1 C at 1.66 Å", "S2": "2 C at 1.75 Å (90° apart)"}, "lowest_mixture_of_other_formulas": [{"formula": "C", "share_of_atoms": 0.359}, {"formula": "(NH4)2S5", "space_group": "P2_1/c", "share_of_atoms": 0.353, "formation_energy_eV_per_atom": -0.3, "structure_is_from": "the Materials Project"}, {"formula": "C3H6N6", "space_group": "P2_1/c", "share_of_atoms": 0.265, "formation_energy_eV_per_atom": -0.23}, {"formula": "N2", "space_group": "P4_2/mnm", "share_of_atoms": 0.024, "formation_energy_eV_per_atom": -0.047, "structure_is_from": "the Materials Project"}], "energy_above_that_mixture_meV_per_atom": 249}, "measured": ["Measured at 113 K: a = 7.837 Å, b = 15.971 Å, c = 6.694 Å and β = 103.68° (Liu and Liu, Acta Crystallographica E, 2011; COD 2228740). The relaxed volume is 3.0% smaller. In the measured cell, the relaxed fractional coordinates put every atom but H within 0.05 Å of its measured place, and every H within 0.20 Å. A measured place of H is often rough, above all where it was found with X-rays, which hardly see H and put it too near the atom that it is bonded to."], "notes_on_the_results": {"notes": ["DFT reaches this structure both by itself and after a learned potential has taken the relaxation's first steps. No distortion of lower symmetry was looked for, except any that an order of spins or orbitals brings, so the crystal may be unstable against one.", "The strongest bonds, judged by their lengths, form separate C₇H₅N₃S₂ groups, and the shortest contact between those is H–N at 1.65 Å. Between atoms other than H it is N–N at 2.71 Å.", "No moments survive from a start with parallel spins.", "The band gap is indirect, from the zone-boundary point k = (0.5, 0, 0) to a point near k = (0.3, 0.04, 0.37). The least direct gap lies at a point near k = (0.39, 0, 0.33). Here k is in the reciprocal axes of the conventional cell."]}, "run_times": {"relaxation_and_ground_state": ["The learned potential PET-MAD, first guess at the structure, which DFT may not use (68 atoms): 27 s on 4 vCPUs (Intel Xeon).", "r²SCAN+rVV10 single point, 2 runs (68 atoms, 12 k-points, spin-polarised): 21 s each on 16 vCPUs (Intel Xeon).", "r²SCAN+rVV10 relaxation, 3 runs (68 atoms): from 34 s (8 k-points, 11 steps) to 62 s (12 k-points, 14 steps) on 16 vCPUs (Intel Xeon), summing to 2.4 min.", "r²SCAN+rVV10 single point with band energies, 3 runs (68 atoms, 12 k-points): from 17 s (bands at 47 k-points) to 50 s (bands at 49 k-points) on 16 vCPUs, summing to 95 s.", "Together these used 76 vCPU-minutes."]}}